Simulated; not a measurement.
{"formula": "Sr3Au4In", "space_group": "Immm", "property": "optical response and colour of a metal", "method": {"name": "r²SCAN", "program": "dft", "known_error": "In our tests on 21 metals, its reflectance near 633 nm missed the measured one by 4 percentage points in the median, but by 19 to 28 in copper, TiN and AuAl₂, and in an earlier test by 38 in VN."}, "notes": ["The spectrum is that of independent particles, without local fields or spin–orbit coupling. The free electrons' damping isn't calculated, but taken as 0.1 eV. The transitions between bands are smeared by 0.1 eV, and their lifetimes, which would smooth peaks and dips, are left out.", "A reflectance is a flat surface's at normal incidence, and the colour is that of its mirror reflection in daylight. They and ε are means over polarisations. The film is free-standing and has that mean ε, and the sunlight is AM1.5G. The sphere is far smaller than the wavelength, and a value for a range is a mean over photon energy.", "r²SCAN puts the filled d bands of Au too high, so any transitions from them begin too low, in a true metal by some tenths of an eV.", "The lowest plasmon is taken as the first energy at which ε₁ rises through zero with an ε₂ under 2, or under 5 if that zero is sharp. The strongest peak of energy loss can lie far higher."], "structure": {"cell": {"a": 4.41, "b": 6.934, "c": 15.45}, "sites": [["Sr", "2a", 0, 0, 0], ["Sr", "4j", 0.5, 0, 0.3109], ["Au", "8l", 0, 0.3013, 0.3789], ["In", "2c", 0.5, 0.5, 0]], "relaxed_in": "r²SCAN", "starting_structure": "a calculated one from the Alexandria database"}, "values": {"unscreened_plasma_energy_of_free_electrons_eV": 4.63, "least_unscreened_plasma_energy_over_polarisations_eV": 2.77, "polarisation_of_plasmon_and_onset": "along b", "lowest_plasmon_eV": 7.86, "interband_onset_eV": null, "reflectance_percent": {"450 nm": 47, "550 nm": 45, "633 nm": 52, "650 nm": 55}, "permittivity_at_633_nm": {"ε1": -5.5, "ε2": 7.4}, "interband_ε2": {"0.5 eV": 42, "0.75 eV": 24, "1 eV": 15, "1.25 eV": 9.6, "1.5 eV": 8.6, "2 eV": 6.7, "3 eV": 4.8, "5 eV": 4.2}, "plasmonic_quality_−ε1/ε2_at_633_nm": 0.75, "colour_CIELAB": {"L*": 74, "a*": 3, "b*": 1, "C*": 3}, "sunlight_absorbed_by_an_opaque_piece_percent": 41, "daylight_through_a_10_nm_film_percent": 50, "width_of_hyperbolic_range_eV": 0.0, "absorption_of_a_small_sphere_in_water_um2_per_um3": {"400 to 700 nm": 28, "700 to 1350 nm": 10}, "mean_interband_ε2_from_800_to_2500_nm": 17}, "ground_state": {"method": "r²SCAN", "program": "dft", "energy_above_hull_meV_per_atom": 95, "magnetic_order": "none"}, "notes_on_the_results": {"notes": ["The free electrons' plasma energy is 4.63 eV (3.5 along a, 6.6 along b and 2.8 along c). The plasmon is given for light polarised along b, where the crystal conducts best. With the transitions between bands, the lowest plasmon lies at 7.86 eV, where that polarisation's ε₁ rises through zero and ε₂, with the free electrons' part, is 1.5. By axis, the lowest plasmons are: none under 8 eV (a zero at 2.10 eV is too damped) along a, 7.86 eV along b and none under 8 eV (a zero at 1.51 eV is too damped) along c.", "For light polarised along b, the ε₂ of the transitions between bands is already over 1 at 0.3 eV, the lowest energy that is looked at, so no onset is given. A clear window, in which it stays under 1 just above the plasmon, is looked for only where the plasmon lies under 5 eV.", "At 633 nm, by axis, ε is −1.2 + 3.4i along a, −14 + 9.6i along b and −1.2 + 9.1i along c. Depending on the polarisation, it reflects 36% along a, 76% along b and 44% along c, a contrast of 41 points by the unrounded values.", "Between 0.5 and 5 eV, a small sphere of it in water absorbs with its most prominent peak at 3.56 eV, where its cross-section for each volume is 68 μm² per μm³ and ε is −2.9 + 2.7i for the polarisation that absorbs most. The sphere's plasmon needs ε₁ near −3.5 and a small ε₂.", "From 2.02 eV to 6.13 eV, ε₁ is negative for one polarisation and positive for another, and that is the widest of several such stretches. But to count as hyperbolic it has to be larger in size than ε₂ in both, and no such range is 0.05 eV wide. Within that stretch it comes nearest at 3.60 eV, where ε is 3.4 + 4.2i along a, −2.7 + 2.6i along b and 0.52 + 5.5i along c."]}, "run_times": {"this_property": ["r²SCAN single point with independent-particle optics (8 atoms, 320 k-points, 160-point k-mesh for the optics, 141 bands, k·p interpolation between the k-points): 2.0 min on 4 vCPUs (AMD EPYC)."]}}